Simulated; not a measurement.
{"formula": "Zn8Se7S", "space_group": "F-43m", "property": "point defect", "of": {"defect": "Al on Zn's site", "site": ["Zn", "16e", 0.1252, 0.1252, 0.1252]}, "method": {"name": "r²SCAN supercell at one k-point, searched from several starting structures in PBEsol, corrected for its size, and set against HSE06's band edges, with the energies of the states that are stable or nearly so from a larger supercell of 128 atoms", "program": "VASP 6.6.1, with our DFT code for the band edges and the permittivity, and pydefect 0.10.1 for the correction", "known_error": "Twenty donors' levels were 0.15 eV from measured ones on average, but the seven deeper than 0.1 eV were 0.4 off and the worst 1.4; formation energies were 0.5 eV off for Schottky and Frenkel pairs, nearly all in halides, and a like calculation of neutral oxygen vacancies was 0.8 eV off; those tests had no larger supercell."}, "notes": ["Only the nearest neighbours are listed, so longer bonds may be left out. An element's sites are numbered in the order in which the structure lists them. HSE06 often makes so wide a gap too narrow, by a few tenths of an eV or, in the widest, by over 2 eV, so levels may lie further from one edge or both than is given, and one just inside the true gap may be missed. The edges' error also passes into the formation energies of charged states, and of those with a shallow or localised carrier.", "The remaining notes are on the crystal's structure and ground state.", "The gap in r²SCAN is typically 20 to 30% too narrow, by our tests."], "caution": "Some of these results are doubtful; see the notes after them.", "values": {"host_band_gap_eV": 2.47, "stable_charges": [1, 0], "transition_levels": [{"charges": "+1/0", "above_valence_band_eV": 2.45, "below_conduction_band_eV": 0.02, "kind": "shallow donor"}], "formation_energy_with_fermi_level_at_valence_band_top_eV": {"+1": -1.38, "0": 1.07}, "formation_energy_with_fermi_level_in_mid_gap_eV": -0.14, "growth_for_these_energies": {"favours_the_defect": "most", "chemical_potentials_from_elements_at_0_K_eV": {"Al": -0.28, "Zn": 0.0}, "in_equilibrium_with": ["elemental Zn", "solid ZnSe from the Materials Project", "solid ZnAl₂S₄ from the Materials Project"]}}, "structure": {"cell": {"a": 11.264}, "sites": [["Zn", "16e", 0.1252, 0.1252, 0.1252], ["Zn", "16e", 0.6216, 0.6216, 0.6216], ["Se", "4a", 0, 0, 0], ["Se", "24g", 0.5006, 0.25, 0.25], ["S", "4b", 0.5, 0.5, 0.5]], "relaxed_in": "r²SCAN", "starting_structure": "an ordered model of a disordered alloy, made by putting other elements into a structure from the Materials Project or the Crystallography Open Database and relaxing it with the learned potential PET-OMat"}, "ground_state": {"method": "r²SCAN", "program": "our DFT code", "energy_above_hull_meV_per_atom": 5, "magnetic_order": "none"}, "notes_on_the_results": {"notes": ["Charges from +1 to −1 were calculated, in a supercell of 64 atoms whose images lie 11.3 Å apart. There, at one mean-value k-point, away from Γ, VASP relaxed 18 defect structures with PBEsol, and then, with r²SCAN, the best at each charge that the defect held. A relaxation stops, often at its first step in the second functional, once it is predicted to gain under 4 meV more in the first or 8 meV in the second, and that gain is counted. One that runs out of steps may have up to 50 meV left. The size correction (after Kumagai and Oba) uses a static permittivity of 9.4. Each of two sites of Zn had its own search through the charges. The numbers here are for the site Zn1, on which the defect costs least in r²SCAN, to within 0.05 eV, at a charge of +1.", "Aligned by the mean electrostatic potential, HSE06's valence-band top lies 0.34 eV below r²SCAN's, and its conduction-band bottom 0.22 eV above r²SCAN's, whose gap is 1.91 eV with the supercell's settings. Unless it is said below, a deep level stays put while those edges move, so its depth changes by that edge's shift.", "With r²SCAN, VASP also relaxed the states that are stable or nearly so in a larger supercell, of 128 atoms whose images lie 15.9 Å apart, and corrected them likewise. That changed their energies by +0.01 eV at +1. The results include those changes, while the structures and any other state's energy are the first cell's. Counting from the valence-band top, the first cell alone gave (+1/0) shallow, about 0.023 eV from the conduction-band bottom by a hydrogen-like model.", "The level (+1/0) is shallow: no deeper state of its electron was found by a search that began in PBEsol, and a hydrogen-like model with a calculated band mass of 0.15 free-electron masses binds it by roughly 0.023 eV.", "At a charge of +1, it has 4 Se at 2.40 Å, where Zn had 4 Se at 2.44 Å.", "These energies put the crystal 5 meV per atom above its competing phases of other formulas, which is within the functional's error, so it is taken as level with them, which narrows the chemical potentials' range or fixes them.", "At a charge of −1 the extra electrons spread widely from each of the search's usual starting structures that settled in PBEsol, whose conduction band lies too low. So four distorted starting structures were relaxed again at a k-point where that band lies 0.81 eV higher. The lowest structure that kept those electrons localised was relaxed in r²SCAN at the usual k-point, and kept them there too.", "The levels on the other site are only for information, and are from r²SCAN's energies in the first supercell, counted from HSE06's valence-band top. On Zn2 it costs 0.05 eV more in mid-gap, and has (+1/0) shallow, about 0.023 eV from the conduction-band bottom by a hydrogen-like model.", "With the Fermi level at the valence-band top, the formation energy is 4.43 eV at a charge of −1. By these runs that charge is never stable, and in a larger cell the defect may not keep it.", "With the Fermi level less than 1.38 eV above the valence-band top its energy is below zero, so it would form until it had pushed the Fermi level back."]}, "run_times": {"this_property": ["Our DFT code, r²SCAN single point (16 atoms, 3×3×3 k-mesh): 11 s on 4 vCPUs (AMD EPYC).", "Our DFT code, HSE06 single point with band energies (16 atoms, 3×3×3 k-mesh, bands at 1 k-point): 40 s on 16 vCPUs (AMD EPYC).", "Our DFT code, r²SCAN single point with band energies (16 atoms, 4×4×4 k-mesh, bands at 4 k-points): 17 s on 4 vCPUs (AMD EPYC).", "Our DFT code, r²SCAN DFPT Γ-point phonons, permittivity and Born charges with their ground state (16 atoms, 4×4×4 k-mesh, further k-points of its own for the field's response): 63 s on 16 vCPUs (AMD EPYC).", "pydefect, finite-size charge corrections, 19 runs: 2 to 3 s each on 4 vCPUs, summing to 45 s.", "Its runs, timed or not, include those on the perfect crystal, and any on an element, but not those behind its hull of competing phases."]}}